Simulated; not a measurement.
{"formula": "Li3Tl3MgCl8", "space_group": "R-3m", "property": "Bader charges", "method": {"name": "r²SCAN+rVV10, with Bader's analysis of the density", "program": "our DFT code", "known_error": "In our tests on over 100 crystals, our DFT code's and VASP's mean charges of an element differed by 0.01 e in the median, and by about 0.3 e at most, in perchlorates, where our DFT code's match a calculation with all the electrons."}, "notes": ["A Bader charge is not an oxidation state: in a salt it's usually smaller, and in an alloy it also counts how the atoms share the space.", "Our own script averages the atoms' charges, and gives any maximum of the density on a bond between two like atoms of a non-metal or metalloid to those atoms.", "The values leave out spin–orbit coupling.", "The remaining notes are on the crystal's structure and ground state.", "Without spin–orbit coupling, the gap in r²SCAN+rVV10 of a halide of Tl or Pb is typically about 10% too narrow.", "With spin–orbit coupling a gap in r²SCAN+rVV10 is usually too narrow, so it needn't be nearer the real one than the gap without."], "structure": {"cell": {"a": 7.496, "c": 22.084}, "sites": [["Li", "9d", 0.5, 0, 0.5], ["Tl", "9e", 0.5, 0, 0], ["Mg", "3b", 0, 0, 0.5], ["Cl", "6c", 0, 0, 0.2293], ["Cl", "18h", 0.1626, 0.8374, 0.5625]], "relaxed_in": "r²SCAN+rVV10", "starting_structure": "a calculated one from the Alexandria database"}, "values": {"mean_charges_e": {"Li": 0.92, "Tl": 0.72, "Mg": 1.74, "Cl": -0.83}, "mean_basin_volumes_Å3": {"Li": 3.7, "Tl": 29.5, "Mg": 5.6, "Cl": 30.4}}, "ground_state": {"method": "r²SCAN+rVV10", "program": "our DFT code", "energy_above_hull_meV_per_atom": 51, "magnetic_order": "none"}, "notes_on_the_results": {"notes": ["The basins leave out 3% of the cell, where the density is under 0.001 electrons per bohr³."]}, "run_times": {"this_property": ["Our DFT code, r²SCAN+rVV10 single point with Bader charges (15 atoms, 100 k-points): 30 s on 4 vCPUs (Intel Xeon)."]}}